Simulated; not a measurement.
{"formula": "PbTe", "space_group": "Fm-3m", "property": "the gap in a hybrid made for molecules, with unscreened exchange at long range", "method": {"name": "a long-range corrected hybrid, starting from the crystal as relaxed in r²SCAN+rVV10", "program": "dft", "settings": {"hybrid": "LC-wPBE"}, "run_in": "LC-ωPBE", "as_run": ["The DFT code calculated the crystal as relaxed in r²SCAN+rVV10, with no atom moved, in LC-ωPBE, which has no exact exchange at short range and 100% at long range, on PBE."], "in_general": "CAM-B3LYP (Yanai et al., 2004) and LC-ωPBE (Vydrov and Scuseria, 2006) lack a crystal's screening. Spin–orbit coupling and zero-point motion are left out. Allowing for those, in our tests CAM-B3LYP's gaps were 1 to 3 eV too wide in semiconductors and main-group oxides, and LC-ωPBE's 4 to 5, reaching 5 and 7 with partly filled d shells. CAM-B3LYP was within about 1 eV in alkali halides and alkaline-earth fluorides. The DFT code gives the levels and the moments. Our own scripts find the band edges, taking levels between the k-mesh's points from a like hybrid of shorter range.", "caveats": ["Spin–orbit coupling, which is left out, may narrow this gap. In our tests on 186 insulators with lead, pooled over methods from PBE and r²SCAN to hybrids and G₀W₀, it took 0.3 eV off the gap in the median, and up to 1.4."]}, "notes": ["The DFT code calculated the crystal as relaxed in r²SCAN+rVV10, with no atom moved, in LC-ωPBE, which has no exact exchange at short range and 100% at long range, on PBE."], "structure": {"cell": {"a": 6.492}, "sites": [["Pb", "4a", 0, 0, 0], ["Te", "4b", 0.5, 0.5, 0.5]], "relaxed_in": "r²SCAN+rVV10", "starting_structure": "a measured one from the Crystallography Open Database"}, "values": {"band_gap_by_LC-ωPBE_in_eV": 4.8}, "notes_on_the_results": {"notes": ["Band gap (LC-ωPBE): 4.80 eV, direct, at L. Spin–orbit coupling, which is left out, may narrow this gap. In our tests on 186 insulators with lead, pooled over methods from PBE and r²SCAN to hybrids and G₀W₀, it took 0.3 eV off the gap in the median, and up to 1.4. r²SCAN+rVV10's own gap is 1.02 eV, and direct."]}, "run_times": {"this_calculation": ["LC-ωPBE single point (2 atoms, 6×6×6 k-mesh): 21 s on 16 vCPUs (Intel Xeon).", "The DFT code, double-range-separated hybrid single point with band energies (2 atoms, 6×6×6 k-mesh, bands at 1 k-point): 9 s on 16 vCPUs (Intel Xeon).", "Together these used 8.0 vCPU-minutes."]}}